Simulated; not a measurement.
{"step": "CH3CH2OH* → CH2CH2OH* + H*", "covered_by": "(CH3)3CN*, 5 in the cell, or 2.9 a nm²", "face": "Mo(110)", "about": "Part of a network of reactions for the thermal atomic layer deposition of Mo on itself. The slab was cut from the crystal at rev-vdW-DF2's lattice (a = 3.149 Å), and is 6.7 Å thick, with its lowest 50% of atoms held. In rev-vdW-DF2's tests of this slab with Cl, CO and an adatom, a finer k-mesh than the energies' moved an energy of adsorption by up to 0.03 eV (1.5%), a wider cell (where the site was the same) by 0.02 eV (0.8%), and more held layers by 0.02 eV (0.9%), where the percentages are of those energies' mean size. ", "method": "Plane-wave PAW DFT in our DFT code. rev-vdW-DF2 made the structures and vibrations, from starts that learned potentials proposed, and r²SCAN+rVV10, optB88-vdW and RPBE are single points on those structures. optB88-vdW is close kin to rev-vdW-DF2, so their agreement shows little. RPBE has no dispersion, so it binds large fragments too weakly, to the slab and to each other. A star marks what is adsorbed. Energies are electronic, with no zero-point energy unless they say so. PET-MAD ran with D3 dispersion. The slab is Mo100, with its lowest 50 atoms held, in a cell of 1.75 nm² by 25 Å, with a dipole correction. Its k-mesh is 2×2 shifted for structures and 3×3 for energies, which are extrapolated from a Gaussian smearing of 0.2 eV. Each energy had a search for lower electronic states. rev-vdW-DF2's also tested for a magnet, and the other methods have spin only where it found one. In a bond or a structure the slab's atoms are marked (s) and the layer's (l), and z is from the slab's highest atom under the layer alone. Atoms count as bonded within 1.22 times the sum of their covalent radii plus 0.1 Å, and hollows of different stacking aren't told apart. Wavenumbers are with the slab held still, so by the reduced mass the stretch of a bond to one of its atoms is too low, by up to about half where that atom is much the lighter. The layer is held still too, so the stretch of a heavy atom's bond to one of its light atoms can be several times too low. The layer's copies are spectators, and whatever the equation names is added to them. Every structure has that same count, which stay whole on the slab but are arranged anew, and its energy is taken against the layer alone, as its own search arranged it, which needn't be the lowest way. What is added can squeeze the spectators into the rest of a small cell, which can cost more than on a wide face at this coverage. Only a metal atom that is added, bare or in a complex, may bond to spectators, and not if one of its ligands is their like. Any other bond to one counts as another species, and so as another step. Whether such a layer would form, or last at a process's temperature, isn't tested here. Each reactant and product is at its lowest found, in a cell of its own with the whole layer.", "the_layer_alone_in_rev-vdW-DF2": {"copies_by_their_bonds": {"N to 3 Mo": 5}}, "search": "The learned potential PET-MAD began 18 scans and 40 guesses with the bonds half made, tried tops in 64 further arrangements of the spectators, and refined the lowest. DFT tried 3 of its lowest paths, and a lower one may exist. Moves between sites, of the spectators too, are taken to be faster than the step.", "known_errors": ["Against 15 barriers of small molecules on Ru, Rh, Ir and NiAl, derived from measurements (three are those of functionals that match molecular beams, one of them RPBE), the mean absolute error was 0.41 eV (46% of the mean size) in rev-vdW-DF2, 0.50 (55%) in r²SCAN+rVV10, 0.35 (39%) in optB88-vdW and 0.16 (18%) in RPBE. On average rev-vdW-DF2 put the 7 from the gas 0.56 eV (77%) too low, the 5 splittings on the surface 0.29 eV (31%) too low and the 3 recombinations 0.28 eV (22%) too high. In rev-vdW-DF2, 29 differences between them of over 0.2 eV (0.87 on average) were 58% off, and 86% had the right sign. So rev-vdW-DF2 missed our pass mark (0.2 eV and 25%, with differences under 50% off and 85% right in sign). RPBE met it. Trends between faces are barely tested. No measured case had a halogen, a precursor or a large ligand, or was on Mo or a silicide.", "That check is of clean faces. Among spectators only two values were checked, water's binding among O on Ru and CO's barrier to burning among O on Rh (with 0.44 of a layer, against the measured 0.5), and the mean absolute error was 0.18 eV (20% of the mean size) in rev-vdW-DF2, 0.33 (37%) in r²SCAN+rVV10, 0.18 (21%) in optB88-vdW and 0.27 (30%) in RPBE. These are too few for a pass.", "A lower arrangement may exist. A fragment that is no step's reactant has seldom had such a start.", "Of 161 random states and tops on covered faces, a search twice as long from another seed found one lower by over 0.1 eV for 29 (18%), by 1.12 eV at most, and only a higher one for 25. It found one for 1 of the 2 that had none.", "In 14 random cases with no spin in the narrower cells, VASP's r²SCAN+rVV10 gave the saddles' heights over their two ends within 0.008 eV of this program's on average (1.0% of their mean size), and 0.04 eV at worst."], "outcome": "The top is a saddle that was converged on DFT's forces, with a negative curvature along its mode. DFT relaxations from its two sides gave the structures before and after it. Those could stop at 0.05 eV/Å, so either may be a shelf and no true minimum.", "top_above_the_reactants_eV": {"covered": {"rev-vdW-DF2": 1.0, "r²SCAN+rVV10": 1.0, "optB88-vdW": 1.08, "RPBE": 1.39, "range": "0.39 eV, 35% of their mean size (0.08 eV without RPBE)"}, "clean": {"rev-vdW-DF2": 0.63, "r²SCAN+rVV10": 0.64, "optB88-vdW": 0.71, "RPBE": 0.92}}, "top_above_the_free_molecule_eV": {"covered": {"rev-vdW-DF2": 0.38, "r²SCAN+rVV10": 0.25, "optB88-vdW": 0.36, "RPBE": 1.95, "range": "1.70 eV, 231% of their mean size (0.13 eV without RPBE)", "signs": "agree"}, "clean": {"rev-vdW-DF2": -0.29, "r²SCAN+rVV10": -0.44, "optB88-vdW": -0.25, "RPBE": 0.78}}, "top_above_the_products_eV": {"covered": {"rev-vdW-DF2": 1.32, "r²SCAN+rVV10": 1.5, "optB88-vdW": 1.28, "RPBE": 1.03, "range": "0.47 eV, 37% of their mean size (0.22 eV without RPBE)"}, "clean": {"rev-vdW-DF2": 1.19, "r²SCAN+rVV10": 1.3, "optB88-vdW": 1.19, "RPBE": 1.1}}, "reaction_energy_eV": {"covered": {"rev-vdW-DF2": -0.32, "r²SCAN+rVV10": -0.5, "optB88-vdW": -0.19, "RPBE": 0.35, "range": "0.85 eV, 250% of their mean size (0.31 eV without RPBE)", "signs": "differ, but only by RPBE's"}, "clean": {"rev-vdW-DF2": -0.55, "r²SCAN+rVV10": -0.67, "optB88-vdW": -0.47, "RPBE": -0.18}}, "rise_of_the_top_from_the_clean_face_eV": {"rev-vdW-DF2": 0.68, "r²SCAN+rVV10": 0.69, "optB88-vdW": 0.61, "RPBE": 1.16, "range": "0.55 eV, 70% of their mean size (0.08 eV without RPBE)", "signs": "agree"}, "rates": {"about": "By transition-state theory, at kT/h over the highest in free energy of the top and the two sides, with no tunnelling, diffusion or count of equivalent paths. Where two fragments meet, a constant is per site, and is to be multiplied by both coverages. The adsorbate's atoms vibrate harmonically on a rigid slab, with imaginary modes and those under 50 cm⁻¹ raised to that, which understates the entropy of what is loosely bound. They leave out the layer's own vibrations and the entropy of its arrangements.", "°C": [200, 300, 400], "forward": {"rev-vdW-DF2_zero_point_change_to_the_top_eV": -0.15, "rev-vdW-DF2_prefactor_over_the_top_at_300_°C_per_s": "4.8e+11", "log10_rate_constant_per_s": {"rev-vdW-DF2": [2.5, 4.2, 5.3], "r²SCAN+rVV10": [2.5, 4.1, 5.3], "optB88-vdW": [1.7, 3.5, 4.7], "RPBE": [-1.5, 0.8, 2.4], "range": [4.0, 3.4, 2.9], "range_without_RPBE": [0.8, 0.7, 0.6]}}, "backward": {"rev-vdW-DF2_zero_point_change_to_the_top_eV": -0.01, "rev-vdW-DF2_prefactor_over_the_top_at_300_°C_per_s": "2.5e+13", "log10_rate_constant_per_s": {"rev-vdW-DF2": [-0.6, 1.9, 3.7], "r²SCAN+rVV10": [-2.6, 0.3, 2.3], "optB88-vdW": [-0.1, 2.3, 4.0], "RPBE": [2.5, 4.4, 5.8], "range": [5.1, 4.1, 3.5], "range_without_RPBE": [2.5, 2.0, 1.7]}}, "from_the_gas": {"about": "Of an ideal gas that is trapped at every collision, and then either leaves or takes this step, on 15 sites a nm². It assumes a free way to where the path begins, which may be a ready hole in the layer, so the real chance may be orders of magnitude lower.", "collisions_per_site_and_s_at_10_Pa": [12000.0, 11000.0, 10000.0], "log10_chance_per_collision_if_the_way_in_is_free": {"rev-vdW-DF2": [-8.1, -7.5, -7.0], "r²SCAN+rVV10": [-6.7, -6.3, -6.0], "optB88-vdW": [-7.9, -7.4, -6.9], "RPBE": [-24.8, -21.3, -18.7], "range": [18.1, 15.0, 12.7], "range_without_RPBE": [1.4, 1.2, 1.0]}}}, "in_rev-vdW-DF2": {"apart": {"CH3CH2OH*": "O to 1 Mo", "CH2CH2OH*": "C to 2 Mo; H to 1 Mo; O to 2 Mo", "H*": "H to 3 Mo"}, "along_the_path": {"before": {"eV_against_the_top_on_the_structures_mesh": -0.69, "parting_C1–H4_Å": 1.1, "bonded": "O to 1 Mo"}, "top": {"eV_against_the_top_on_the_structures_mesh": 0.0, "parting_C1–H4_Å": 1.49, "bonded": "C to 1 Mo; H to 1 Mo; O to 1 Mo"}, "after": {"eV_against_the_top_on_the_structures_mesh": -0.83, "parting_C1–H4_Å": 2.53, "bonded": "C to 1 Mo; H to 3 Mo; O to 1 Mo"}}, "at_the_top": {"bonds_to_the_slab_Å": {"C1–Mo(s)": [2.4], "H4–Mo(s)": [1.82], "O8–Mo(s)": [2.27]}, "own_bonds_Å": {"C1–H2": 1.1, "C1–H3": 1.1, "C1–C5": 1.5, "C5–H6": 1.1, "C5–H7": 1.1, "C5–O8": 1.46, "O8–H9": 0.98}, "bader_charge_e": -0.4, "bader_charges_e": {"C1": -0.21, "H2": 0.01, "H3": 0.01, "H4": -0.14, "C5": 0.44, "H6": 0.03, "H7": 0.01, "O8": -1.1, "H9": 0.56}, "work_function_eV": {"the_layer_alone": 3.5, "with_it": 3.25}, "wavenumbers_cm-1": "1106i 111 153 178 242 271 307 407 424 520 734 847 896 1021 1025 1104 1195 1296 1351 1375 1426 1664 2908 2913 2985 3007 3550", "to_the_nearest_spectators_Å": ["H9–H(l) 1.85", "H2–H(l) 1.98", "H2–H(l) 2.21"], "structure_Å": "C1 0.00 0.00 2.39; H2 -0.14 -0.89 3.01; H3 1.08 0.22 2.37; H4 -0.98 -0.51 1.39; C5 -0.79 1.13 2.99; H6 -1.87 0.90 2.96; H7 -0.51 1.36 4.03; O8 -0.66 2.37 2.23; H9 0.22 2.76 2.41; Mo(s) 0.14 -0.16 0.00; Mo(s) -0.79 2.48 -0.04; H(l) 1.81 2.13 3.11; H(l) -1.13 -2.59 2.83; H(l) 1.85 -1.84 3.26"}}, "notes": ["Some of the clean face's values are from a cell of another width.", "In RPBE the reactant lies above the free molecule at this structure, so barriers and rates from that state mean little there."], "run_times": ["a search for a fragment's layers with the learned potential PET-MAD (226 atoms): 4,236 s on 16 vCPUs (AMD EPYC).", "anneals by molecular dynamics, and relaxations with a learned potential, and not DFT (170 atoms): 142 s on one shared H100.", "relaxations with a learned potential, and not DFT (170 atoms): 2 s on one shared H100.", "rev-vdW-DF2 relaxation of a slab in our DFT code, 4 runs (170 atoms): 277 to 563 s each on 16 vCPUs (AMD EPYC).", "a run of our DFT code that needed more memory, 2 runs (170 to 179 atoms): 297 to 309 s each on 16 vCPUs (AMD EPYC).", "rev-vdW-DF2 single point on a slab in our DFT code, with a search for lower electronic states, 2 runs (170 to 179 atoms): 303 to 466 s each on 32 vCPUs (AMD EPYC).", "a search for a fragment's poses with the learned potential PET-MAD (109 atoms): 485 s on 16 vCPUs (AMD EPYC).", "a search for a step's saddles with the learned potential PET-MAD, 2 runs (109 to 179 atoms): 1,226 to 4,799 s each on 16 vCPUs (AMD EPYC, Intel Xeon).", "a search for a fragment's poses among spectators with the learned potential PET-MAD (179 atoms): 1,283 s on 16 vCPUs (AMD EPYC).", "rev-vdW-DF2 search for a saddle and its ends in our DFT code, with the learned potential PET-MAD choosing the steps (179 atoms): 4,868 s on 16 vCPUs (Intel Xeon).", "r²SCAN+rVV10 single point on a slab in our DFT code, with a search for lower electronic states, 2 runs (170 to 179 atoms): 345 to 462 s each on 16 vCPUs (AMD EPYC).", "optB88-vdW single point on a slab in our DFT code, with a search for lower electronic states, 2 runs (170 to 179 atoms): 108 to 175 s each on 16 vCPUs (AMD EPYC, Intel Xeon).", "RPBE single point on a slab in our DFT code, with a search for lower electronic states, 2 runs (170 to 179 atoms): 95 to 98 s each on 16 vCPUs (AMD EPYC).", "rev-vdW-DF2 single point on a slab in our DFT code, with a search for lower electronic states (170 atoms): 82 s on 16 vCPUs (AMD EPYC).", "rev-vdW-DF2 force constants of an adsorbate by finite differences in our DFT code, 2 runs (179 atoms): 819 to 1,906 s each on 16 vCPUs (AMD EPYC)."]}